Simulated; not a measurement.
{"formula": "C10H18P2Sn", "space_group": "C2/c", "property": "relaxed structure and formation energy", "method": {"name": "r²SCAN+rVV10", "program": "dft", "known_error": "On molecular and organic crystals with hydrogen in our tests, none with a Hubbard U, it put 14 formation energies 0.1 eV per atom below their measured enthalpies, and made volumes 5% too small, on average. Its competing phases and elements may have used any of our builds. Put on one zero, their energies agreed within 0.13 meV per atom in nine of ten, but about one magnetic run in fifty ended in another state."}, "notes": ["The values with spin–orbit coupling rest on a further run, with no atom moved. All the others leave it out.", "The hull is built from a list of measured and predicted phases of these elements, in the same method. Most of those were relaxed by a learned potential and then loosely by DFT, which in a few left the potential's cell as it was.", "The formation energy leaves out zero-point energy, which matters with so much hydrogen.", "The cohesive energy is relative to free atoms, and not to free molecules.", "An organic compound can lie far above the hull and still keep, since its bonds change only over high barriers.", "The groups are judged by their atoms' distances, and leave out bonds to metals.", "A label such as C1 counts that element's sites, in the structure's order.", "Our list of phases has no other structure of this formula, so none was compared.", "In a crystal of molecules, the gap in r²SCAN+rVV10 was typically 35 to 45% narrower than by G₀W₀ in our tests."], "values": {"formation_energy_eV_per_atom": -0.059, "energy_above_hull_meV_per_atom": 134, "cohesive_energy_eV_per_atom": 4.24, "band_gap_eV": 2.6, "gap_is_direct": true, "least_direct_gap_eV": 2.6, "density_g_per_cm3": 1.75, "volume_Å3_per_atom": 9.78, "magnetic_order": "none", "formation_energy_with_spin_orbit_eV_per_atom": -0.059, "band_gap_with_spin_orbit_eV": 2.59, "least_direct_gap_with_spin_orbit_eV": 2.59, "covalent_groups_of_non_metals_per_formula_unit": {"C10H18P2": 1}, "dimensions_of_bonding": 0, "is_polar": false, "nearest_neighbours_Å": {"C–H": 1.09, "C–C": 1.51, "C–P": 1.8, "Sn–C": 2.43}, "neighbours": {"Sn": "2 C at 2.43 Å and 2 P at 2.62 Å [SnC₂P₂, all to one side, with angles of 41, 42, 58 and 62°]", "C1": "1 C at 1.51 Å, 2 P at 1.80 Å and 1 Sn at 2.43 Å", "C2": "4 C (1 at 1.51, 2 at 1.53 and 1 at 1.54 Å)", "C3, C4 and C5": "3 H at 1.09 Å and 1 C at 1.53 to 1.54 Å", "P": "2 C at 1.80 Å (82° apart) and 1 Sn at 2.62 Å", "H1, H2, H3, H4, H5, H6, H7, H8 and H9": "1 C at 1.09 Å"}, "lowest_mixture_of_other_formulas": [{"formula": "CH4", "space_group": "I-43m", "share_of_atoms": 0.726, "formation_energy_eV_per_atom": -0.258, "structure_is_from": "the Materials Project"}, {"formula": "C", "share_of_atoms": 0.177}, {"formula": "SnP2", "space_group": "Pa-3", "share_of_atoms": 0.097, "formation_energy_eV_per_atom": -0.064, "structure_is_by_analogy": true}], "energy_above_that_mixture_meV_per_atom": 134}, "structure": {"cell": {"a": 19.471, "b": 5.977, "c": 10.475, "beta": 95.58}, "sites": [["Sn", "4e", 0, 0.0744, 0.25], ["C", "8f", 0.058, 0.2816, 0.7946], ["C", "8f", 0.1323, 0.298, 0.8504], ["C", "8f", 0.1415, 0.1857, 0.9822], ["C", "8f", 0.1521, 0.4538, 0.3665], ["C", "8f", 0.1799, 0.1884, 0.7606], ["P", "8f", 0.0211, 0.3008, 0.6305], ["H", "8f", 0.1079, 0.2633, 0.0475], ["H", "8f", 0.1183, 0.3702, 0.429], ["H", "8f", 0.1288, 0.0079, 0.9757], ["H", "8f", 0.1472, 0.3691, 0.2736], ["H", "8f", 0.1689, 0.0099, 0.7492], ["H", "8f", 0.1738, 0.2659, 0.6654], ["H", "8f", 0.1948, 0.2029, 0.0246], ["H", "8f", 0.2055, 0.4366, 0.4085], ["H", "8f", 0.2339, 0.2074, 0.7986]], "relaxed_in": "r²SCAN+rVV10", "before_relaxation": {"source": "a measured one from the Crystallography Open Database", "space_group": "C2/c", "cell": {"a": 19.812, "b": 6.086, "c": 10.675, "beta": 96.02}, "sites": [["Sn", "4e", 0, 0.0657, 0.25], ["C", "8f", 0.0572, 0.2836, 0.7942], ["C", "8f", 0.1303, 0.2992, 0.8495], ["C", "8f", 0.1397, 0.1902, 0.9798], ["C", "8f", 0.1498, 0.4568, 0.3655], ["C", "8f", 0.1775, 0.191, 0.7623], ["P", "8f", 0.0204, 0.3013, 0.6331], ["H", "8f", 0.1107, 0.2639, 0.0359], ["H", "8f", 0.1204, 0.3861, 0.422], ["H", "8f", 0.127, 0.0348, 0.9719], ["H", "8f", 0.1441, 0.3839, 0.2832], ["H", "8f", 0.1657, 0.0354, 0.7512], ["H", "8f", 0.1724, 0.2646, 0.6802], ["H", "8f", 0.1873, 0.2024, 0.0148], ["H", "8f", 0.1972, 0.4449, 0.4014], ["H", "8f", 0.2247, 0.2039, 0.7998]]}}, "measured": ["Measured at 173 K: a = 19.812 Å, b = 6.086 Å, c = 10.675 Å and β = 96.02° (Francis and Hitchcock, Chemical Communications, 2002; COD 7114548). The relaxed volume is 5.2% smaller. In the measured cell, the relaxed fractional coordinates put every atom but H within 0.06 Å of its measured place, and every H within 0.19 Å. A measured place of H is often rough, above all where it was found with X-rays, which hardly see H and put it too near the atom that it is bonded to."], "notes_on_the_results": {"notes": ["DFT reaches this structure both by itself and after a learned potential has taken the relaxation's first steps. No distortion of lower symmetry was looked for, except any that an order of spins or orbitals brings, so the crystal may be unstable against one.", "Its volume ends 5% smaller than in the measured structure from which it began. The calculation leaves out thermal and zero-point expansion.", "The strongest bonds, judged by their lengths, form separate SnC₁₀P₂H₁₈ groups, and the shortest contact between those is H–H at 2.27 Å. Between atoms other than H it is P–P at 3.66 Å.", "The formation energy is relative to grey Sn, graphite, black P (measured enthalpies usually start from red P or else from white P, which lies higher) and H₂ molecules.", "No moments survive from a start with parallel spins.", "The band gap is direct, at the zone-boundary point k = (1, 0, 0). Here k is in the reciprocal axes of the conventional cell."]}, "run_times": {"relaxation_and_ground_state": ["The learned potential PET-MAD, first guess at the structure, which DFT may not use (62 atoms): 21 s on 4 vCPUs (Intel Xeon).", "r²SCAN+rVV10 single point, 3 runs (62 atoms): from 6 s (12 k-points) to 13 s (16 k-points, spin-polarised) on 16 vCPUs (AMD EPYC), summing to 27 s.", "r²SCAN+rVV10 relaxation, 4 runs (62 atoms): from 11 s (16 k-points, 2 steps) to 20 s (80 k-points, 2 steps) on 16 vCPUs (AMD EPYC), summing to 65 s.", "r²SCAN+rVV10 single point with band energies, 2 runs (62 atoms, 16 k-points): 10 s (bands at 22 k-points) and 16 s (bands at 54 k-points) on 16 vCPUs (AMD EPYC).", "r²SCAN+rVV10+SOC single point with band energies (62 atoms, 12 k-points, bands at 9 k-points): 17 s on 16 vCPUs (AMD EPYC).", "Together these used 37 vCPU-minutes."]}}